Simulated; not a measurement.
{"formula": "Fe2As", "space_group": "P4/nmm", "property": "a first look at the mean thermal expansion and, from orthorhombic up, each axis's", "method": {"name": "quasi-harmonic phonons in a learned potential, starting from the crystal as relaxed in r²SCAN", "program": "the learned potential PET-OMat", "settings": {"potential": "PET-OMat"}, "run_in": "PET-OMat", "by_quantity": ["Grüneisen parameter: PET-OMat, quasi-harmonic to first order, on a structure that the potential relaxed and DFT didn't, at 300 K", "heat capacity: PET-OMat, quasi-harmonic to first order, at constant pressure, on a structure that the potential relaxed and DFT didn't, at 300 K", "linear thermal expansion: PET-OMat, quasi-harmonic to first order, on a structure that the potential relaxed and DFT didn't, at 300 K; a mean over directions"], "in_general": "The potential, not DFT, relaxes the crystal, whose phonons are calculated with it pulled and pushed. Grüneisen's relation gives the expansion, at the volume of 0 K. A potential's phonons can change erratically with strain. Which axis expands most is often wrong. The potential gives the forces and stresses. Our own scripts relax the crystal and take its compliance and force constants by finite differences, phonopy interpolates those, and the scripts sum over the modes.", "caveats": ["This first-order formula was chosen here over the full quasi-harmonic one because it matched measured expansions better, and this crystal may have been among those compared."]}, "caution": "Some of these results are doubtful; see the notes after them.", "structure": {"origin_choice": 2, "cell": {"a": 3.83, "c": 5.72}, "sites": [["Fe", "2a", 0.75, 0.25, 0], ["Fe", "2c", 0.25, 0.25, 0.2793], ["As", "2c", 0.25, 0.25, 0.7186]], "relaxed_in": "r²SCAN", "starting_structure": "a measured one from the Crystallography Open Database"}, "values": {"mean_linear_thermal_expansion_at_300_K_by_a_learned_potential_in_10⁻⁶/K": 16.3, "mean_linear_thermal_expansion_from_300_to_1000_K_by_a_learned_potential_in_10⁻⁶/K": null, "mean_Grüneisen_parameter_at_300_K_by_a_learned_potential": 1.65, "thermal_pressure_coefficient_at_300_K_by_a_learned_potential_in_MPa/K": 4.76, "Reuss_bulk_modulus_at_300_K_by_a_learned_potential_in_GPa": null, "heat_capacity_at_constant_pressure_at_300_K_by_a_learned_potential_in_J/(K·mol_of_atoms)": 24.0, "thermal_expansion_along_a_at_300_K_by_a_learned_potential_in_10⁻⁶/K": 8.7, "thermal_expansion_along_b_at_300_K_by_a_learned_potential_in_10⁻⁶/K": 8.7, "thermal_expansion_along_c_at_300_K_by_a_learned_potential_in_10⁻⁶/K": 31.5}, "notes_on_the_results": {"notes": ["Thermal expansion, quasi-harmonic to first order, in the learned potential PET-OMat, which learned PBE. The potential itself relaxed the crystal, to 13.37 Å³ per atom, and every value here is for that structure, which DFT didn't relax. The phonons are on a dense mesh, with the crystal pulled and pushed a little. The axes are those of its cell in P4/nmm, with a = 3.73 and c = 5.76 Å. The values along them are very unsure: the length of our pulls alone can part two equivalent directions by 10 × 10⁻⁶/K, as it did when hcp Zr was treated as orthorhombic. It leaves out electrons, spins, defects, melting and other changes of phase, and any anharmonicity beyond the modes' shift with strain. PET-OMat takes no spins as input, and learned mostly from parallel ones.", "At 300 K the mean linear coefficient is 16.3 × 10⁻⁶/K: 8.7 across c and 31.5 along c. The mean coefficient is 10.1 at 100 K, 15.0 at 200 K, 16.8 at 400 K and 17.1 at 500 K. By 700 K its length along an axis has changed by over 1.7%, beyond which this first-order theory isn't trusted. At face value, and if the crystal stays solid, it gives an average of 17.1 from 300 to 1000 K, which isn't counted as a result. The modes and the stiffness are kept as at 0 K, so a real crystal's coefficient usually rises further when hot.", "At 300 K the coefficient is the mean Grüneisen parameter, 1.65, times the heat capacity, 2.89 J/(K cm³), over three times the bulk modulus, 97.3 GPa by Reuss's bound, all at the volume that zero-point motion gives at 0 K. The first two multiply to the thermal pressure coefficient, by which the pressure rises at fixed volume: 4.76 MPa/K.", "The lowest third of the modes, at 102 cm⁻¹ on average and with 61% of their kinetic energy on Fe, have a Grüneisen parameter of 1.14, and add 3.9 × 10⁻⁶/K to the mean coefficient. For the middle third (167 cm⁻¹, 68% on Fe) those are 1.92 and 6.4, and for the highest (247 cm⁻¹, 71% on Fe) 1.92 and 6.0.", "If the cell were held, the thermal pressure would grow by 4.25 across c and 8.23 along c, in MPa/K. The compliances that turn that into strain, at the volume of 0 K, are S₁₁ + S₁₂ = 7.09, S₁₃ = −2.60 and S₃₃ = 6.52 per TPa.", "Zero-point motion changes the static crystal's volume by +0.70%, and warming to 300 K by a further +0.99%. The bulk modulus, 95.9 GPa in the static crystal, rises with that, where a crystal's usually falls. So the 99.1 GPa that it comes to when warm isn't counted as a result, and the coefficients, which are divided by it, are less sure. The heat capacity at 300 K is 23.4 J/(K·mol of atoms) at constant volume, and 24.0 at constant pressure."], "on_the_method": {"caveats": ["The phonons are on a dense mesh, with the crystal pulled and pushed a little. The axes are those of its cell in P4/nmm, with a = 3.73 and c = 5.76 Å. The values along them are very unsure: the length of our pulls alone can part two equivalent directions by 10 × 10⁻⁶/K, as it did when hcp Zr was treated as orthorhombic. It leaves out electrons, spins, defects, melting and other changes of phase, and any anharmonicity beyond the modes' shift with strain."]}}, "run_times": {"this_calculation": ["The learned potential PET-OMat, relaxation (6 atoms): 9 s on 4 vCPUs (AMD EPYC).", "The learned potential PET-OMat, relaxation, and quasi-harmonic phonons in supercells (6-atom unit cell): 71 s on 4 vCPUs (AMD EPYC).", "Together these used 5.3 vCPU-minutes."]}}